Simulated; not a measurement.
{"formula": "CrTa2O5N", "space_group": "Pc", "property": "refractive index and optical absorption", "method": {"name": "r²SCAN+U by independent particles, moved to HSE06's gap, without excitons, local fields, phonons or spin–orbit coupling", "program": "dft", "known_error": "We have no test on magnets, and in our tests on 54 other crystals with direct gaps over 1.2 eV, it missed the refractive index measured below the gap by 3% on average."}, "notes": ["In a magnet one shift for all transitions is crude, and those within an ion's own shell, which colour many such crystals, are missing.", "The onsets share the error of HSE06's gap. In our tests on 44 magnetic insulators of 3d metals, HSE06 missed the measured gap, mostly an edge of absorption, by 0.7 eV on average, and was usually too wide.", "The remaining notes are on the crystal's structure and ground state.", "In our tests on oxides, the gap in r²SCAN with a U missed measured ones by 0.5 eV on average, and was about as often too wide as too narrow.", "r²SCAN+U can choose the wrong magnetic order, or give one to a crystal that really has none."], "values": {"refractive_index_at_long_wavelengths": 2.36, "electronic_permittivity": 5.59, "refractive_index_at_589_nm": 2.46, "refractive_index_at_589_nm_by_polarisation": {"at 19° from a": 2.4, "along b": 2.43, "at 46° from c": 2.55}, "birefringence_at_long_wavelengths": 0.137, "birefringence_at_589_nm": 0.152, "abbe_number": 19, "onset_of_direct_absorption_at_1_per_μm_eV": 3.73, "onset_above_band_gap_eV": 0.33, "onset_of_direct_absorption_at_10_per_μm_eV": 3.93, "direct_absorption_at_589_nm_per_μm": 0, "efficiency_of_an_ideal_solar_cell_0.5_μm_thick_by_direct_absorption_percent": 0.7}, "structure": {"cell": {"a": 4.708, "b": 4.713, "c": 10.259, "beta": 117.1}, "sites": [["Cr", "2a", 0, 0.2506, 0], ["Ta", "2a", 0.3166, 0.2376, 0.3216], ["Ta", "2a", 0.6824, 0.2451, 0.6639], ["O", "2a", 0.0264, 0.4506, 0.8314], ["O", "2a", 0.3038, 0.0595, 0.4997], ["O", "2a", 0.3647, 0.4447, 0.1684], ["O", "2a", 0.6342, 0.0583, 0.8324], ["O", "2a", 0.6968, 0.4501, 0.5016], ["N", "2a", 0.9681, 0.0516, 0.1653]], "relaxed_in": "r²SCAN+U (U = 1 eV on Cr)", "starting_structure": "a calculated one from the Alexandria database"}, "ground_state": {"method": "r²SCAN+U", "program": "dft", "energy_above_hull_meV_per_atom": 48, "magnetic_order": "antiferromagnetic"}, "notes_on_the_results": {"notes": ["Every transition is moved up by 1.07 eV, which makes the least direct gap 3.40 eV, as in HSE06. That is also its band gap.", "The transition across r²SCAN+U's least direct gap is forbidden or nearly so: its Kane energy 2|p|²/m is under 0.01 eV. The first transition at that point whose mean Kane energy is 1 eV or more lies 1.26 eV higher.", "Direct absorption that is under 1 per μm, but can still matter in a thick piece, begins at the least direct gap of 3.40 eV.", "Some polarisation reaches 1 per μm at 3.63 eV, and at 3.82 eV all of them do, a spread of 0.19 eV. The first polarisation lies at 38° from c and the last at 18° from c, 56° apart.", "Up to 10 eV, the mean ε₂, smoothed by 0.1 eV, has a peak of 7.2 at 6.4 eV.", "The remaining notes are on the crystal's structure and ground state.", "Another structure of this formula, one from the Materials Project in space group Pmn2_1, lies 6 meV per atom below the crystal."]}, "run_times": {"this_property": ["HSE06 single point with band energies (36 atoms, 30 k-points, bands at 9 k-points, spin-polarised): 2.8 min on 32 vCPUs (Intel Xeon).", "r²SCAN+U single point with independent-particle optics (36 atoms, 96 k-points, 48-point k-mesh for the optics, 304 bands, k·p interpolation between the k-points, spin-polarised): 3.5 min on 16 vCPUs (Intel Xeon).", "r²SCAN+U single point with independent-particle optics (36 atoms, 96 k-points, 1 k-point for the optics, 109 empty bands, spin-polarised): 1.7 min on 16 vCPUs (AMD EPYC).", "Together these used 2.9 vCPU-hours."]}}